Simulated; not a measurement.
{"formula": "V2S3", "space_group": "P-1", "property": "plasma frequency and Fermi velocity", "method": {"name": "r²SCAN", "program": "The DFT code and BoltzTraP2 26.3.1", "known_error": "In our tests on 28 metals, its plasma frequencies missed the measured ones by 13% in the median and were mostly too high, most of all in the magnets Fe and FeSn, at 1.7 and 2.6 times the measured."}, "notes": ["BoltzTraP2 interpolated the bands from 6722 irreducible k-points. The sums over the Fermi surface are at 300 K, without spin–orbit coupling. The plasma frequency is Drude's, unscreened. All electrons are taken to have one mean free path λ, which isn't calculated. Correlations that make electrons heavier are left out.", "These are the figures of the magnetic order that is given, and can change much with that order.", "The remaining notes are on the crystal's structure and ground state.", "Without a U, r²SCAN can turn an insulating sulfide or selenide with moments into a metal, as r²SCAN did GaV₄S₈ in our tests, though most such metals had no gap in HSE06 either.", "r²SCAN can give a metal moments that are too large, or that the real one lacks, and can choose the wrong order.", "r²SCAN's large moments on V made several metals' volumes over 5% too large in our tests."], "caution": "Some of these results are doubtful; see the notes after them.", "values": {"plasma_frequency_eV": 0.6, "rms_fermi_velocity_1e5_m_per_s": 1.2, "resistivity_times_mean_free_path_1e-16_ohm_m2": 190, "lowest_plasma_frequency_eV": 0.35, "highest_plasma_frequency_eV": 0.85, "resistivity_times_mean_free_path_along_best_axis_1e-16_ohm_m2": 101, "resistivity_times_mean_free_path_along_worst_axis_1e-16_ohm_m2": 456}, "structure": {"cell": {"a": 5.798, "b": 5.912, "c": 6.598, "alpha": 64.79, "beta": 64.59, "gamma": 61.47}, "sites": [["V", "1a", 0, 0, 0], ["V", "1h", 0.5, 0.5, 0.5], ["V", "2i", 0.1763, 0.1893, 0.4833], ["S", "2i", 0.0875, 0.4107, 0.7523], ["S", "2i", 0.2372, 0.9107, 0.2653], ["S", "2i", 0.4064, 0.7589, 0.7469]], "relaxed_in": "r²SCAN", "starting_structure": "a calculated one from the Alexandria database"}, "ground_state": {"method": "r²SCAN", "program": "dft", "energy_above_hull_meV_per_atom": 19, "magnetic_order": "antiferromagnetic"}, "notes_on_the_results": {"notes": ["The plasma frequency is 0.85 eV at 4° from [11−1], 0.50 at 13° from [1−10] and 0.35 at 15° from c, with a root mean square of 0.60. On their own k-mesh, these sums have 0.17 states per eV and atom at the Fermi level.", "The resistivity times λ is 101 × 10⁻¹⁶ Ω m² at 3° from [11−1], 267 at 8° from [1−10] and 456 at 11° from c, with a harmonic mean of 190.", "In this method it has few carriers, whose number rests on a slight overlap of the bands, so these figures are only rough.", "The remaining notes are on the crystal's structure and ground state.", "The crystal's relaxation began in space group P1 with 10 atoms in the primitive cell, and ended within 0.03 Å of the higher symmetry of space group P-1."]}, "run_times": {"this_property": ["r²SCAN single point with band energies, 26 runs (20 atoms, 320 k-points, spin-polarised): from 65 s (bands at 114 k-points) to 5.7 min (bands at 517 k-points) on 16 vCPUs (AMD EPYC), summing to 77 min.", "BoltzTraP2, band interpolation and Boltzmann transport, 4 runs (20 atoms, 12 bands): from 3 s (114 irreducible k-points) to 19 s (2,311 irreducible k-points) on 4 vCPUs (Intel Xeon), summing to 30 s.", "BoltzTraP2, band interpolation and Boltzmann transport (20 atoms, 12 bands, 6,722 irreducible k-points): 81 s on 32 vCPUs (AMD EPYC).", "Together these used 21 vCPU-hours."]}}